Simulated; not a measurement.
{"formula": "Ti6CoPd5", "space_group": "C2/m", "property": "Bader charges", "method": {"name": "r²SCAN, with Bader's analysis of the density", "program": "our DFT code", "known_error": "In our tests on over 100 crystals, our DFT code's and VASP's mean charges of an element differed by 0.01 e in the median, and by about 0.3 e at most, in perchlorates, where our DFT code's match a calculation with all the electrons."}, "notes": ["Sites are numbered by element in the order of the structure's list, and are given only where an element's atoms differ by 0.05 e or more.", "A Bader charge is not an oxidation state: in a salt it's usually smaller, and in an alloy it also counts how the atoms share the space.", "Our own script averages the atoms' charges, and gives any maximum of the density on a bond between two like atoms of a non-metal or metalloid to those atoms.", "Electrons between the atoms, as in an electride, count as an atom's unless the density has a maximum there.", "The remaining notes are on the crystal's structure and ground state.", "r²SCAN puts the magnetic metals Cr, Fe and Co too low in energy beside many of their compounds, so one that has been made can seem unstable, most of all where that element is among its competing phases.", "r²SCAN can give a metal moments that are too large, or that the real one lacks, and can choose the wrong order."], "caution": "The crystal's structure or ground state is in some doubt; see the notes after the results.", "structure": {"cell": {"a": 13.801, "b": 5.797, "c": 4.623, "beta": 99.18}, "sites": [["Ti", "4g", 0, 0.2386, 0], ["Ti", "8j", 0.1552, 0.2412, 0.6981], ["Co", "2c", 0, 0, 0.5], ["Pd", "2d", 0, 0.5, 0.5], ["Pd", "4i", 0.1805, 0, 0.2218], ["Pd", "4i", 0.3253, 0, 0.7847]], "relaxed_in": "r²SCAN", "starting_structure": "a calculated one from the Alexandria database"}, "values": {"mean_charges_e": {"Ti": 1.28, "Co": -1.17, "Pd": -1.3}, "charges_of_unlike_sites_e": {"Ti1": 1.19, "Ti2": 1.33, "Pd1": -1.49, "Pd2": -1.28, "Pd3": -1.23}, "mean_basin_volumes_Å3": {"Ti": 10.6, "Co": 17.2, "Pd": 20.4}}, "ground_state": {"method": "r²SCAN", "program": "our DFT code", "energy_above_hull_meV_per_atom": 47, "magnetic_order": "antiferromagnetic", "kind_of_order_is_decided_in_this_method": false}, "notes_on_the_results": {"notes": ["The remaining notes are on the crystal's structure and ground state.", "The magnetic order is undecided, since the lowest states are too close to rank with confidence."]}, "run_times": {"this_property": ["Our DFT code, r²SCAN single point with Bader charges (24 atoms, 270 k-points, spin-polarised): 2.3 min on 16 vCPUs (AMD EPYC)."]}}